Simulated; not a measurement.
{"formula": "GaTeCl", "space_group": "Pnnm", "property": "point defect", "of": {"defect": "interstitial H"}, "method": {"name": "HSE06 supercell at one k-point, with the atoms held where r²SCAN+rVV10 left them after a search in PBEsol, and corrected for its size", "program": "VASP 6.6.1, with our DFT code for the band gap and the permittivities, and pydefect 0.10.1 for the correction", "known_error": "Hydrogen's levels were 0.09 eV from measured ones on average in eight semiconductors, though in wide gaps it came out deep where a shallow state is also seen."}, "notes": ["Charges from +1 to −1 were calculated, in a supercell of 48 atoms whose images lie 10.0 Å apart. There, at one mean-value k-point, away from Γ, VASP relaxed eleven defect structures with PBEsol, and then, with r²SCAN+rVV10, the best at each charge that the defect held. A relaxation stops, often at its first step in the second functional, once it is predicted to gain under 4 meV more in the first or 8 meV in the second, and that gain is counted. One that runs out of steps may have up to 50 meV left. The size correction (after Kumagai and Oba) uses a static permittivity of 5.5 to 11.6 by axis.", "Only its likeliest places were calculated, so a lower one may have been missed. Only the nearest neighbours are listed, so longer bonds may be left out.", "The remaining notes are on the crystal's structure and ground state.", "The gap in r²SCAN+rVV10 is typically 20 to 30% too narrow, by our tests.", "With spin–orbit coupling a gap in r²SCAN+rVV10 is usually too narrow, so it needn't be nearer the real one than the gap without."], "caution": "Some of these results are doubtful; see the notes after them.", "structure": {"cell": {"a": 5.847, "b": 14.401, "c": 4.086}, "sites": [["Ga", "4g", 0.0168, 0.1875, 0], ["Te", "4g", 0.2417, 0.3455, 0], ["Cl", "4g", 0.2622, 0.0727, 0]], "relaxed_in": "r²SCAN+rVV10", "starting_structure": "a measured one from the Crystallography Open Database"}, "values": {"host_band_gap_eV": 3.03, "stable_charges": [1, -1], "transition_levels": [{"charges": "+1/-1", "above_valence_band_eV": 1.86, "below_conduction_band_eV": 1.17}]}, "ground_state": {"method": "r²SCAN+rVV10", "program": "our DFT code", "energy_above_hull_meV_per_atom": 0, "magnetic_order": "none"}, "notes_on_the_results": {"notes": ["VASP then ran HSE06 on four of the defect's structures and on the perfect cell, with the atoms held. Those are the states that were stable in r²SCAN or might become so, and the hybrid hasn't tested any other charge. The valence-band top is the perfect cell's highest level, moved by r²SCAN's step from its k-point to the true top, and the gap of 3.0 eV is HSE06's by our DFT code. These values leave out spin–orbit coupling, which narrows the ground state's gap by 0.16 eV.", "As the Fermi level rises through the gap, the defect's charge goes from +1 to −1. (+1/−1) lies 1.86 eV above the valence-band top and 1.17 eV below the conduction-band bottom. It takes more than one electron at once (negative U), and there the charge 0 lies 0.77 eV higher.", "Counting from the valence-band top, the study from r²SCAN+rVV10's energies, in the same gap, has (+1/−1) at 1.71 eV.", "At a charge of +1, it has 2 Cl at 1.51 to 1.63 Å. At a charge of −1, it has 1 Ga at 1.56 Å, and one Ga atom has moved 1.0 Å towards it.", "At a charge of −1 at least one starting structure didn't settle, or rearranged the whole cell, and is left out.", "HSE06 often makes so wide a gap too narrow, by a few tenths of an eV or, in the widest, by over 2 eV, so levels may lie further from one edge or both than is given, and one just inside the true gap may be missed.", "The remaining notes are on the crystal's structure and ground state.", "Learned potentials relaxed some other structures of this formula and put them higher, and DFT didn't calculate them, so one may still be lower."]}, "run_times": {"this_property": ["Our DFT code, r²SCAN single point, 2 runs (12 atoms): 10 s (24 k-points) and 18 s (112 k-points) on 4 vCPUs (AMD EPYC).", "Our DFT code, r²SCAN single point with band energies (12 atoms, 24 k-points, bands at 58 k-points): 9 s on 16 vCPUs (AMD EPYC).", "Our DFT code, r²SCAN single point with band energies, 2 runs (12 atoms, 24 k-points): 8 s (bands at 7 k-points) and 17 s (bands at 27 k-points) on 4 vCPUs (AMD EPYC).", "Our DFT code, HSE06 single point with band energies (12 atoms, 24 k-points, bands at 2 k-points): 72 s on 16 vCPUs (AMD EPYC).", "Our DFT code, r²SCAN single point with band energies (12 atoms, 64 k-points, bands at 4 k-points): 17 s on 4 vCPUs (Intel Xeon).", "Our DFT code, r²SCAN DFPT Γ-point phonons, permittivity and Born charges with their ground state (12 atoms, 48 k-points, 210-point k-mesh for the density and further k-points of its own for the field's response): 1.7 min on 16 vCPUs (AMD EPYC).", "pydefect, finite-size charge corrections, 19 runs: 2 to 3 s each on 4 vCPUs (AMD EPYC), summing to 48 s.", "Its runs, timed or not, include those on the perfect crystal, and the semilocal search for the defect's structures."]}}